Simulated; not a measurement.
{"formula": "CrMnNi6", "space_group": "P4/mmm", "property": "relaxed structure and formation energy", "method": {"name": "r²SCAN", "program": "dft", "known_error": "On magnetic metals in our tests, it missed measured formation enthalpies by 0.08 eV per atom and volumes by 2% on average. Its competing phases and elements may have used any of our builds. Put on one zero, their energies agreed within 0.13 meV per atom in nine of ten, but about one magnetic run in fifty ended in another state."}, "notes": ["A learned potential took the relaxation's first steps, and DFT finished it. No distortion of lower symmetry was looked for, except any that an order of spins or orbitals brings, so the crystal may be unstable against one.", "The hull is built from a list of measured and predicted phases of these elements, in the same method. Most of those were relaxed by a learned potential and then loosely by DFT, which in a few left the potential's cell as it was.", "In our tests the cohesive energies of 22 transition metals missed by 0.4 eV per atom on average, and a compound carries its elements' errors in proportion.", "The states at the Fermi level are averaged over about 0.1 eV.", "A label such as Ni1 counts that element's sites, in the structure's order.", "Our list of phases has no other structure of this formula, so none was compared.", "r²SCAN puts the magnetic metals Cr, Fe and Co too low in energy beside many of their compounds, so one that has been made can seem unstable, most of all where that element is among its competing phases. In our tests, the formation energies of CoSb, Co₂P, Zr₂Co, HfCo₂, FeGe, FeSi and Cr₃Si lay about 0.1 to 0.2 eV per atom above measured ones, but those of Pt's alloys with Cr or Fe (CrPt₃, FePt, FePt₃ and Fe₃Pt) lay about as far below.", "r²SCAN can give a metal moments that are too large, or that the real one lacks, and can choose the wrong order."], "structure": {"cell": {"a": 3.534, "c": 7.078}, "sites": [["Cr", "1a", 0, 0, 0], ["Mn", "1b", 0, 0, 0.5], ["Ni", "1c", 0.5, 0.5, 0], ["Ni", "1d", 0.5, 0.5, 0.5], ["Ni", "4i", 0, 0.5, 0.2474]], "relaxed_in": "r²SCAN", "before_relaxation": {"source": "a calculated one from the Alexandria database", "space_group": "P4/mmm", "cell": {"a": 3.552, "c": 7.104}, "sites": [["Cr", "1a", 0, 0, 0], ["Mn", "1b", 0, 0, 0.5], ["Ni", "1c", 0.5, 0.5, 0], ["Ni", "1d", 0.5, 0.5, 0.5], ["Ni", "4i", 0, 0.5, 0.2454]]}}, "values": {"formation_energy_eV_per_atom": -0.083, "energy_above_hull_meV_per_atom": 18, "cohesive_energy_eV_per_atom": 4.41, "band_gap_eV": 0.0, "states_at_fermi_level_per_eV_per_atom": 0.79, "unenhanced_sommerfeld_coefficient_mJ_per_K2_per_mol_of_atoms": 1.86, "density_g_per_cm3": 8.62, "volume_Å3_per_atom": 11.05, "magnetic_order": "ferromagnetic", "kind_of_order_is_decided_in_this_method": true, "net_moment_μB_per_formula_unit": 8.89, "dimensions_of_bonding": 3, "is_polar": false, "nearest_neighbours_Å": {"Cr–Ni": 2.49, "Ni–Ni": 2.49, "Mn–Ni": 2.5}, "neighbours": {"Cr": "12 Ni (8 at 2.49 and 4 at 2.50 Å) [cuboctahedron]", "Mn": "12 Ni (4 at 2.50 and 8 at 2.51 Å) [cuboctahedron]", "Ni1": "8 Ni at 2.49 Å and 4 Cr at 2.50 Å [cuboctahedron]", "Ni2": "4 Mn at 2.50 Å and 8 Ni at 2.51 Å [cuboctahedron]", "Ni3": "2 Cr at 2.49 Å, 8 Ni (2 at 2.49, 4 at 2.50 and 2 at 2.51 Å) and 2 Mn at 2.51 Å [cuboctahedron]"}, "shortest_distances_of_other_pairs_Å": {"Cr–Cr": 3.53, "Mn–Mn": 3.53, "Cr–Mn": 3.54}, "lowest_mixture_of_other_formulas": [{"formula": "MnNi3", "space_group": "Pm-3m", "share_of_atoms": 0.5, "formation_energy_eV_per_atom": -0.203, "structure_is_from": "the Materials Project"}, {"formula": "Ni", "share_of_atoms": 0.375}, {"formula": "Cr", "share_of_atoms": 0.125}], "energy_above_that_mixture_meV_per_atom": 18}, "notes_on_the_results": {"notes": ["The formation energy is relative to antiferromagnetic bcc Cr, antiferromagnetic δ-Mn (lower in r²SCAN than its usual form) and ferromagnetic fcc Ni.", "The relaxed crystal is itself among the listed phases, one from Alexandria."]}, "run_times": {"relaxation_and_ground_state": ["The learned potential PET-OMat, first guess at the structure, which DFT may not use (8 atoms): 8 s on 4 vCPUs (AMD EPYC).", "r²SCAN single point, 12 runs (spin-polarised): from 7 s (8 atoms, 100 k-points) to 58 s (16 atoms, 200 k-points, light settings) on 4 vCPUs (AMD EPYC), summing to 4.7 min.", "r²SCAN single point, 5 runs (spin-polarised): from 16 s (16 atoms, 192 k-points, light settings) to 36 s (32 atoms, 100 k-points, light settings) on 16 vCPUs (AMD EPYC), summing to 2.1 min.", "r²SCAN relaxation, 2 runs (spin-polarised): 12 s (8 atoms, 432 k-points, 5 steps) and 43 s (16 atoms, 256 k-points, 4 steps) on 16 vCPUs (AMD EPYC).", "r²SCAN single point with band energies (8 atoms, 968 k-points, bands at 242 k-points, spin-polarised): 16 s on 16 vCPUs (AMD EPYC).", "Together these used 72 vCPU-minutes."]}}